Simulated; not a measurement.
{"formula": "Cr3Pt", "space_group": "Pm-3n", "property": "magnetocrystalline anisotropy and orbital moments", "method": {"name": "r²SCAN with spin–orbit coupling, in the projected form, by second variation, summed by tetrahedra, without the spins' canting", "program": "dft", "known_error": "On 20 ferromagnetic metals in our tests, given their measured structures and orders, it had the measured easy direction for 16 and the anisotropy constant within a factor of two for 10, but another order can reverse its sign. r²SCAN has no unique form for spins that can tilt. On 60 random magnets with small cells, in the DFT code but with smearing, older PAW data and coarser k-meshes, the spin–orbit part in its multicollinear form, which we trust less, differed from the projected form's by a median of 21%, and had the other sign for 6."}, "notes": ["With so heavy an element, second variation can be a third off a self-consistent result.", "The anisotropy is for 0 K, and includes the dipolar energy. We haven't tested the orbital moments against measurements.", "The remaining notes are on the crystal's structure and ground state.", "r²SCAN puts the magnetic metals Cr, Fe and Co too low in energy beside many of their compounds, so one that has been made can seem unstable, most of all where that element is among its competing phases.", "r²SCAN can give a metal moments that are too large, or that the real one lacks, and can choose the wrong order.", "r²SCAN's large moments on Cr made several metals' volumes over 5% too large in our tests."], "caution": "The crystal's structure or ground state is in some doubt; see the notes after the results.", "values": {"anisotropy_constant_MJ_per_m3": 9.94, "anisotropy_energy_meV_per_magnetic_atom": 1.2, "easy_axis": "[1 −1 −1]", "direction_is_clear_of_the_k_point_error": true, "orbital_moments_μB": {"spins along [1 −1 −1]": {"Cr": 0.004}, "spins along [110]": {"Cr": 0.003}}}, "structure": {"cell": {"a": 4.814}, "sites": [["Cr", "6c", 0.25, 0, 0.5], ["Pt", "2a", 0, 0, 0]], "relaxed_in": "r²SCAN", "starting_structure": "a measured one from the Crystallography Open Database"}, "ground_state": {"method": "r²SCAN", "program": "dft", "energy_above_hull_meV_per_atom": 93, "magnetic_order": "antiferromagnetic"}, "notes_on_the_results": {"notes": ["In the calculated order, spins are opposed in all of the Cr–Cr pairs at 2.41 Å and in half at 2.95 Å. The real crystal's pattern can be another.", "Spin–orbit coupling is added to the collinear state by second variation. In r²SCAN the spin moments within atomic spheres are Cr ±2.64 μB.", "The easy axis is [1 −1 −1]. Spins at right angles to it, along [110], cost 1.15 meV per magnetic atom more, so K = 9.94 MJ/m³, to within about 0.30 from the k-points and how they are summed. The order has less symmetry than the crystal, and these directions are for one of its domains.", "In meV per magnetic atom, the energy along [110] less that along [1 −1 −1] is made of +1.07 from spin–orbit coupling in second variation with smearing, +0.06 from removing the smearing and +0.02 from the dipolar fields between the atoms (without a sample's shape). Half the change in each element's spin–orbit energy is Cr +0.00, Pt +1.19. That splits what two elements cause together equally between them, and would add up to the first part if second order were exact.", "Orbital moments are means over a site's atoms, projected on orthogonalised (Löwdin) atomic orbitals, in second variation, and positive where parallel to the atom's spin.", "The dipolar part is summed over the spin density of the run without spin–orbit coupling. It leaves out each atom's field on itself, taking an atom to be all the points that lie nearest to it.", "In its projected form, r²SCAN sees the spin density only along the direction that is being tested, so a tilt of the spins away from that direction has no exchange field. Symmetry lets the spins cant when they lie along some of these directions. The projected form leaves out the energy of that canting, which can exceed the whole anisotropy, and reverse its sign.", "The finest k-mesh has 4,000 points. The directions' energies are summed on it by tetrahedra, which have no smearing but converge more slowly with the k-mesh. The density, the spin and orbital moments and the elements' shares have a Gaussian smearing of 0.1 eV. The PAW data and the cutoff, of 627 eV, are the defaults of the DFT code.", "The remaining notes are on the crystal's structure and ground state.", "Its volume ends 7% larger than in the measured structure from which it began, which is beyond the usual error.", "In its magnetic order, a distortion strains the crystal by up to 0.5% and shifts atoms by up to 0.02 Å, which is averaged out in the structure that is given."]}, "run_times": {"this_property": ["r²SCAN single point (8 atoms, 500 k-points, spin-polarised): 36 s on 4 vCPUs (Intel Xeon).", "NumPy and SciPy, dipolar sum over the spin density: 4 s on 4 vCPUs (Intel Xeon).", "r²SCAN single point with force-theorem magnetic anisotropy, continued from the converged state (8 atoms, 500 k-points, 4,000-point k-mesh for the non-self-consistent bands, spin-polarised): 6.5 min on 4 vCPUs (Intel Xeon).", "Together these used 29 vCPU-minutes."]}}